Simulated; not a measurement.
{"formula": "C12H17NO5S", "space_group": "P-1", "property": "refractive index and optical absorption", "method": {"name": "r²SCAN+rVV10 by independent particles, moved to HSE06's gap, without excitons, local fields, phonons or spin–orbit coupling", "program": "dft", "known_error": "In our tests on three crystals of molecules or rare-gas atoms the refractive index was 6 to 9% too high, partly because their relaxed cells are denser than the measured ones."}, "notes": ["Local fields, which are strong in a molecule or a molecular ion, would lower the index most along its bonds, and can halve the birefringence, though they hardly changed a carbonate's.", "The onsets rest on HSE06's gap, which is too narrow in such crystals, and leave out excitons, which lower a real edge and so take back much of that error, or reverse it. In our two tests, that gap lay 0.3 and 0.4 eV above the measured edge of absorption.", "Coordinates of k are in the reciprocal axes of the conventional cell.", "The remaining notes are on the crystal's structure and ground state.", "In a crystal of molecules, the gap in r²SCAN+rVV10 was typically 35 to 45% narrower than by G₀W₀ in our tests."], "structure": {"cell": {"a": 4.669, "b": 11.046, "c": 12.382, "alpha": 95.28, "beta": 99.64, "gamma": 92.25}, "sites": [["C", "2i", 0.0423, 0.1915, 0.2549], ["C", "2i", 0.025, 0.527, 0.2448], ["C", "2i", 0.0529, 0.0325, 0.6683], ["C", "2i", 0.1359, 0.5481, 0.1405], ["C", "2i", 0.1619, 0.049, 0.3908], ["C", "2i", 0.1746, 0.8906, 0.803], ["C", "2i", 0.2072, 0.161, 0.3518], ["C", "2i", 0.2247, 0.0028, 0.7645], ["C", "2i", 0.2474, 0.3578, 0.5119], ["C", "2i", 0.3194, 0.2044, 0.8782], ["C", "2i", 0.4514, 0.6924, 0.0814], ["C", "2i", 0.4601, 0.0942, 0.8241], ["H", "2i", 0.0363, 0.4294, 0.9243], ["H", "2i", 0.0581, 0.39, 0.7204], ["H", "2i", 0.0814, 0.2791, 0.2257], ["H", "2i", 0.0888, 0.1197, 0.6375], ["H", "2i", 0.1525, 0.543, 0.7724], ["H", "2i", 0.0824, 0.3993, 0.4562], ["H", "2i", 0.1413, 0.2983, 0.5601], ["H", "2i", 0.1502, 0.2365, 0.0193], ["H", "2i", 0.1628, 0.2382, 0.8133], ["H", "2i", 0.1981, 0.4974, 0.3056], ["H", "2i", 0.1598, 0.9116, 0.0779], ["H", "2i", 0.2424, 0.4695, 0.1083], ["H", "2i", 0.2919, 0.1042, 1.007], ["H", "2i", 0.2894, 0.026, 0.4666], ["H", "2i", 0.3059, 0.8668, 0.8778], ["H", "2i", 0.3942, 0.4266, 0.5645], ["H", "2i", 0.4223, 0.8709, 0.2373], ["O", "2i", 0.3516, 0.6498, 0.1663], ["O", "2i", 0.3413, 0.7942, 0.492], ["O", "2i", 0.3522, 0.9595, 0.096], ["O", "2i", 0.371, 0.6534, 0.9858], ["O", "2i", 0.4233, 0.6511, 0.6378], ["N", "2i", 0.1711, 0.165, 0.964], ["S", "2i", 0.4598, 0.2693, 0.433]], "relaxed_in": "r²SCAN+rVV10", "starting_structure": "a measured one from the Crystallography Open Database"}, "values": {"refractive_index_at_long_wavelengths": 1.69, "electronic_permittivity": 2.85, "refractive_index_at_589_nm": 1.72, "refractive_index_at_589_nm_by_polarisation": {"at 36° from a": 1.57, "at 38° from c": 1.76, "at 52° from b": 1.81}, "birefringence_at_long_wavelengths": 0.209, "birefringence_at_589_nm": 0.235, "abbe_number": 34, "onset_of_direct_absorption_at_1_per_μm_eV": 5.02, "onset_above_band_gap_eV": 0.02, "onset_of_direct_absorption_at_10_per_μm_eV": 5.07, "direct_absorption_at_589_nm_per_μm": 0, "efficiency_of_an_ideal_solar_cell_0.5_μm_thick_by_direct_absorption_percent": 0.0}, "ground_state": {"method": "r²SCAN+rVV10", "program": "dft", "energy_above_hull_meV_per_atom": 191, "magnetic_order": "none"}, "notes_on_the_results": {"notes": ["Every transition is moved up by 0.85 eV, which makes the least direct gap 5.02 eV, as in HSE06. The band gap in HSE06 is 5.00 eV, and without phonons nothing is absorbed between the two.", "The transition across r²SCAN+rVV10's least direct gap, at a point near k = (0.45, 0.12, 0.17), is weak: its Kane energy 2|p|²/m is 0.21 eV, as a mean over polarisations. The first transition at that point whose mean Kane energy is 1 eV or more lies 0.10 eV higher. But absorption is strong just above that gap, so the transition across the least direct gap doesn't describe the edge.", "Some polarisation reaches 1 per μm at 5.02 eV, and at 5.17 eV all of them do, a spread of 0.15 eV. The first polarisation lies at 45° from a and the last at 41° from a, 86° apart.", "Up to 12 eV, the mean ε₂, smoothed by 0.1 eV, has peaks of 2.5 at 5.8 eV and 0.99 at 7.7 eV.", "The remaining notes are on the crystal's structure and ground state.", "Its volume ends 7% smaller than in the measured structure from which it began. The calculation leaves out thermal and zero-point expansion."]}, "run_times": {"this_property": ["HSE06 single point with band energies (72 atoms, 12 k-points, bands at 5 k-points): 44 s on 32 vCPUs (Intel Xeon).", "r²SCAN+rVV10 single point with independent-particle optics (72 atoms, 36 k-points, 267 bands, k·p interpolation between the k-points): 97 s on 16 vCPUs (Intel Xeon).", "r²SCAN+rVV10 single point with independent-particle optics (72 atoms, 36 k-points, 1 k-point for the optics, 104 empty bands): 51 s on 16 vCPUs (Intel Xeon).", "Together these used 63 vCPU-minutes."]}}